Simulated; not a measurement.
{"material": "amorphous Zr₀.₈Ta₀.₂O₂.₁ on GaN", "family": "amorphous insulators on GaN and silicon carbide", "design": {"channel": "GaN", "host": "Zr", "guest": "Ta", "share": 0.2, "nitrogen": 0}, "what": "one cell of amorphous Zr₀.₈Ta₀.₂O₂.₁", "formula": "Ta6Zr24O63", "method": "Quenched from the melt with the learned potential PET-MAD, which also gave the vibrations, and relaxed with its cell in r²SCAN (our DFT code). The gap with vibrations is from one snapshot, so its difference from the gap at rest is noisy. A gap is at Γ. It passes over one filled level for every 20 anions, and up to as many empty ones that are spread over fewer than ten atoms. The optical permittivity is from r²SCAN in VASP.", "check_against_measurements": {"summary": "Barriers for holes were compared with 18 photoemission values from three groups, mostly of simple oxides on GaN. A change of insulator within one group's values was 0.63 eV off, against 1.03 eV for predicting no change, but among the metal oxides alone it was hardly better than predicting no change. Barriers for electrons failed the same check (1.6 eV off, no better than no change), and oxynitrides, the interface's own dipole and the other properties are unchecked.", "properties": {"barrier for holes": {"bar": "missed, with an error in a change of 0.63 eV, where 0.5 was allowed and predicting no change gives 1.03", "least_change_taken_as_resolved": "0.65 eV"}}, "failed": {"barrier for electrons": "an error in a change of 1.63 eV, against a bar of 0.50 and 1.60 for predicting no change"}}, "known_limit": "Against 12 measured cases on GaN and SiC, ten of this method's conduction edges were within about 0.8 eV, as often high as low. MgO's was about 3 eV too low, and that of an oxide of Al and Ti 1.5 eV too high. So a change in the barrier for electrons between insulators was no better than predicting none.", "caveats": ["By our own rule, a cell is partly crystallised if its cations' strongest Bragg peak is over half a perfect crystal's. Glassy ones have 0.15 to 0.4 of it, and some lie between.", "The hybrid's gaps of these glasses can miss those of real films by about 2 eV either way. Silica's is 9.9 eV against a measured 8.9 (Afanas'ev and Stesmans, 2000), and MgO's barriers on GaN are 2.3 eV for holes and 0.1 for electrons, against a measured 1.2 and 2.8 (Supardan and colleagues, 2019)."], "quench_ps": 13.8, "partly_crystallised": false, "density_g_cm3": 5.715, "optical_permittivity_zz": 4.388, "gap_ev": {"r2scan": 4.125, "hse06": 5.199, "dielectric_dependent_pbe0": 5.76, "dielectric_dependent_pbe0_with_vibrations": 5.445}, "cations": {"Ta": {"anions_around": 6.0, "median_bond_angstrom": 1.986}, "Zr": {"anions_around": 6.583, "median_bond_angstrom": 2.125}}, "largest_force_left_ev_angstrom": 0.042, "structure_from_learned_potential": {"lattice_angstrom": [[10.846, 0.0, 0.0], [0.0, 10.846, 0.0], [0.0, 0.0, 10.846]], "sites_fractional": [["O", 0.7133, 0.8191, 0.7803], ["Ta", 0.7731, 0.6642, 0.7072], ["O", 0.7311, 0.0802, 0.6902], ["Zr", 0.5017, 0.2664, 0.4194], ["O", 0.928, 0.1887, 0.2015], ["O", 0.3252, 0.5756, 0.2383], ["O", 0.0597, 0.3872, 0.4549], ["Zr", 0.5346, 0.3299, 0.7324], ["Zr", 0.2837, 0.8982, 0.9533], ["Zr", 0.0827, 0.6451, 0.9968], ["O", 0.0961, 0.5812, 0.6852], ["O", 0.1023, 0.17, 0.7694], ["O", 0.1746, 0.9766, 0.0831], ["Ta", 0.4653, 0.6281, 0.5579], ["O", 0.6312, 0.1238, 0.4486], ["O", 0.6723, 0.9997, 0.9465], ["O", 0.1323, 0.8726, 0.5759], ["Zr", 0.8415, 0.7914, 0.4141], ["O", 0.4163, 0.102, 0.3511], ["Zr", 0.5816, 0.9743, 0.7555], ["O", 0.2611, 0.2282, 0.0944], ["O", 0.5783, 0.2925, 0.9102], ["O", 0.888, 0.0825, 0.9239], ["O", 0.8283, 0.461, 0.2609], ["O", 0.1423, 0.1723, 0.3408], ["Zr", 0.9892, 0.4235, 0.6444], ["O", 0.7062, 0.9013, 0.4263], ["O", 0.515, 0.4901, 0.4679], ["Zr", 0.836, 0.8787, 0.9296], ["O", 0.1978, 0.9355, 0.3104], ["Zr", 0.7204, 0.4657, 0.4296], ["Zr", 0.5601, 0.8971, 0.0548], ["Zr", 0.2751, 0.0827, 0.2135], ["O", 0.6597, 0.1576, 0.1442], ["O", 0.4402, 0.7441, 0.4208], ["O", 0.9316, 0.0831, 0.5418], ["O", 0.919, 0.5691, 0.0492], ["Zr", 0.0387, 0.8681, 0.1842], ["O", 0.8063, 0.3002, 0.0144], ["Ta", 0.7781, 0.1768, 0.5414], ["O", 0.4718, 0.1414, 0.7631], ["O", 0.9571, 0.9155, 0.7711], ["Ta", 0.4301, 0.711, 0.2387], ["O", 0.3946, 0.2748, 0.5791], ["O", 0.5236, 0.8819, 0.2433], ["Zr", 0.0603, 0.7694, 0.7025], ["O", 0.9068, 0.6747, 0.8243], ["O", 0.1781, 0.7733, 0.8599], ["O", 0.3352, 0.3399, 0.3321], ["Zr", 0.8369, 0.4603, 0.9228], ["O", 0.7314, 0.6417, 0.3702], ["O", 0.8619, 0.9616, 0.1239], ["O", 0.5694, 0.6334, 0.2016], ["O", 0.1012, 0.421, 0.1841], ["Zr", 0.9713, 0.345, 0.2869], ["O", 0.4196, 0.0442, 0.0756], ["Zr", 0.7672, 0.6313, 0.1697], ["O", 0.3878, 0.7879, 0.0799], ["O", 0.8707, 0.271, 0.6735], ["O", 0.8931, 0.747, 0.5896], ["O", 0.2281, 0.5271, 0.9444], ["Zr", 0.4138, 0.2012, 0.9697], ["O", 0.8366, 0.5185, 0.5779], ["O", 0.3162, 0.6516, 0.6422], ["O", 0.9073, 0.7333, 0.243], ["O", 0.3347, 0.3181, 0.8298], ["Ta", 0.8189, 0.1266, 0.085], ["O", 0.454, 0.4937, 0.7147], ["O", 0.9871, 0.42, 0.828], ["Zr", 0.9382, 0.1002, 0.7504], ["O", 0.1456, 0.7188, 0.1441], ["Zr", 0.2802, 0.4157, 0.1569], ["Zr", 0.2633, 0.5057, 0.7611], ["O", 0.4655, 0.8895, 0.883], ["O", 0.6439, 0.3183, 0.5736], ["Zr", 0.2184, 0.2906, 0.4675], ["O", 0.9878, 0.8124, 0.0068], ["O", 0.2193, 0.1212, 0.5645], ["O", 0.5014, 0.931, 0.5995], ["O", 0.6898, 0.5083, 0.0443], ["O", 0.9655, 0.9228, 0.3577], ["Zr", 0.0999, 0.0045, 0.4549], ["O", 0.8328, 0.2995, 0.4275], ["O", 0.2841, 0.0685, 0.8633], ["O", 0.6116, 0.3575, 0.3007], ["Zr", 0.5338, 0.9543, 0.4203], ["Zr", 0.6335, 0.3477, 0.1088], ["Ta", 0.27, 0.1822, 0.7255], ["O", 0.7102, 0.7771, 0.0478], ["O", 0.7163, 0.5176, 0.7878], ["O", 0.1878, 0.3581, 0.654], ["O", 0.6185, 0.6794, 0.6126], ["O", 0.4493, 0.3552, 0.0868]]}, "structure_after_r2scan": {"lattice_angstrom": [[10.46, 0.062, -0.158], [0.062, 11.006, 0.181], [-0.158, 0.181, 10.816]], "sites_fractional": [["O", 0.7249, 0.8434, 0.7723], ["Ta", 0.7701, 0.6812, 0.7075], ["O", 0.7122, 0.093, 0.6949], ["Zr", 0.4911, 0.2541, 0.4283], ["O", 0.8622, 0.1887, 0.2147], ["O", 0.3674, 0.5466, 0.2234], ["O", 0.0537, 0.4161, 0.4521], ["Zr", 0.53, 0.3384, 0.7311], ["Zr", 0.2871, 0.8849, 0.9231], ["Zr", 0.1027, 0.636, 0.0349], ["O", 0.0854, 0.5802, 0.6806], ["O", 0.1365, 0.1816, 0.8354], ["O", 0.1877, 0.9594, 0.0634], ["Ta", 0.4499, 0.6385, 0.5636], ["O", 0.6366, 0.1142, 0.4435], ["O", 0.6846, 0.9947, 0.9676], ["O", 0.136, 0.8743, 0.5649], ["Zr", 0.8406, 0.7891, 0.4055], ["O", 0.4079, 0.1024, 0.3539], ["Zr", 0.5747, 0.9726, 0.7529], ["O", 0.3022, 0.2118, 0.1042], ["O", 0.6111, 0.3118, 0.891], ["O", 0.8891, 0.0948, 0.9033], ["O", 0.8088, 0.4513, 0.2547], ["O", 0.0929, 0.1944, 0.3678], ["Zr", 0.9782, 0.4298, 0.6383], ["O", 0.6881, 0.8862, 0.3751], ["O", 0.5161, 0.5048, 0.4817], ["Zr", 0.8595, 0.8816, 0.9234], ["O", 0.1882, 0.9613, 0.3023], ["Zr", 0.7108, 0.4656, 0.4352], ["Zr", 0.5612, 0.8602, 0.0525], ["Zr", 0.3146, 0.0429, 0.1846], ["O", 0.6279, 0.171, 0.1048], ["O", 0.4128, 0.7387, 0.411], ["O", 0.9183, 0.0624, 0.5503], ["O", 0.9269, 0.5669, 0.0527], ["Zr", 0.0478, 0.8742, 0.1892], ["O", 0.8211, 0.3042, 0.0204], ["Ta", 0.7749, 0.1713, 0.5515], ["O", 0.4747, 0.1407, 0.7917], ["O", 0.9962, 0.92, 0.7819], ["Ta", 0.3901, 0.7093, 0.2286], ["O", 0.3838, 0.2546, 0.5892], ["O", 0.4513, 0.905, 0.2334], ["Zr", 0.0756, 0.7653, 0.6971], ["O", 0.9076, 0.6954, 0.8235], ["O", 0.1864, 0.7333, 0.8661], ["O", 0.3256, 0.3351, 0.3464], ["Zr", 0.8302, 0.4667, 0.9245], ["O", 0.7348, 0.6363, 0.3641], ["O", 0.8939, 0.9761, 0.107], ["O", 0.5687, 0.7054, 0.1872], ["O", 0.1015, 0.4048, 0.1866], ["Zr", 0.9636, 0.3267, 0.2889], ["O", 0.4264, 0.0239, 0.0262], ["Zr", 0.7677, 0.635, 0.168], ["O", 0.3786, 0.7717, 0.0568], ["O", 0.8975, 0.2579, 0.6747], ["O", 0.8934, 0.7536, 0.5856], ["O", 0.2294, 0.5056, 0.9709], ["Zr", 0.4678, 0.2083, 0.9819], ["O", 0.8169, 0.5292, 0.5879], ["O", 0.2987, 0.6673, 0.6517], ["O", 0.9201, 0.7324, 0.2442], ["O", 0.3509, 0.3152, 0.8383], ["Ta", 0.8027, 0.1244, 0.0574], ["O", 0.4385, 0.5004, 0.7112], ["O", 0.9742, 0.4292, 0.8242], ["Zr", 0.9891, 0.1059, 0.7505], ["O", 0.1841, 0.7179, 0.1868], ["Zr", 0.2883, 0.393, 0.1506], ["Zr", 0.2523, 0.5086, 0.7746], ["O", 0.4845, 0.8568, 0.8751], ["O", 0.6357, 0.3114, 0.5741], ["Zr", 0.1988, 0.3012, 0.4809], ["O", 0.0092, 0.7976, 0.0185], ["O", 0.164, 0.1376, 0.5961], ["O", 0.4919, 0.9437, 0.5925], ["O", 0.6827, 0.515, 0.0517], ["O", 0.9575, 0.9266, 0.3531], ["Zr", 0.0879, 0.0142, 0.4549], ["O", 0.8346, 0.3095, 0.4458], ["O", 0.2839, 0.0024, 0.7778], ["O", 0.5991, 0.3533, 0.3178], ["Zr", 0.5219, 0.9519, 0.4129], ["Zr", 0.6628, 0.3559, 0.141], ["Ta", 0.282, 0.1734, 0.7381], ["O", 0.7368, 0.7729, 0.0328], ["O", 0.7061, 0.5442, 0.794], ["O", 0.1829, 0.3679, 0.6643], ["O", 0.5995, 0.7088, 0.6178], ["O", 0.4746, 0.3641, 0.0861]]}, "run_times": ["r²SCAN and HSE06 on the channel's crystal in our DFT code (4 atoms): 11 s on 16 vCPUs (Intel Xeon).", "melt, quench and vibrations of the glass with PET-MAD, 6 runs (93 atoms): 1,764 to 1,951 s each on 4 vCPUs (AMD EPYC).", "r²SCAN relaxation of the glass in our DFT code, 6 runs (93 atoms): 109 to 373 s each on 16 vCPUs (AMD EPYC, Intel Xeon).", "levels of the glass in our DFT code, once with HSE06 and twice with dielectric-dependent PBE0, 6 runs (93 atoms): 173 to 375 s each on 16 vCPUs (AMD EPYC).", "melt and quench of the insulator on the channel with PET-MAD, 10 runs (270 atoms): 795 to 1,571 s each on 16 vCPUs (AMD EPYC, Intel Xeon).", "r²SCAN relaxation of the stack in our DFT code, 10 runs (360 atoms): 371 to 1,158 s each on 16 vCPUs (AMD EPYC, Intel Xeon)."]}